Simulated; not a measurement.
{"series": "Permittivity and gap: perovskite AZrO₃ with 2 Ga for Zr and 1 O vacancy in 8 formula units, in the lowest arrangement found, stress-free", "what_changes": "A", "about": "These values are gathered from the members' own records, and the series may have further members that aren't given here. A pair of members is compared in the methods that have both. The methods disagree on it if two put it in opposite orders, each by more than any stated margin, and it's otherwise too close to tell if one is within that margin. Signs are counted likewise. A percentage is null where the mean size is within the margin. Agreement between methods doesn't show that they're right.", "quantities": [{"quantity": "1000 over the mean static permittivity", "methods_and_checks": ["DFT in VASP at 0 K, in small ordered cells, from structures that the learned potential PET-MAD proposed. Each functional has its own relaxations. A ferroelectric cell's permittivity is that of one frozen domain. So a dopant or strain that makes it more polar can lower it here, and yet raise it at room temperature, by bringing the Curie point nearer. No such permittivity has a check against measurements. Of the checks against measurements that bear on such cells, r²SCAN+rVV10 passed 2 and missed 1, as the members' records say. It missed the check of changes with doping and alloying. A doped cell is one arrangement in one shape of cell, either of which can decide the sign of a change."], "members": [{"member": "Ba", "note": "As the cell repeats, its added Ga atoms form endless rows of sites under 4 Å apart. Its own record lists a doubt.", "r²SCAN+rVV10": 25.7, "PBEsol": 23.5, "LDA": 26.4}, {"member": "Sr", "note": "As the cell repeats, its added Ga atoms form endless rows of sites under 4 Å apart. By formal charges, its ions' shifts give a polarisation in µC/cm² of 1 in r²SCAN+rVV10, 1.2 in PBEsol and 1.1 in the LDA. Its own record lists a doubt.", "r²SCAN+rVV10": 31.5, "PBEsol": 26.9, "LDA": 28.9}], "agreement": {"margin": 0.4, "all methods": {"on_each_member's_sign": {"agree": 2, "disagree": 0}, "on_each_pair's_order": {"agree": 1, "disagree": 0}}, "PBEsol against r²SCAN+rVV10": {"on_each_member's_sign": {"agree": 2, "disagree": 0}, "on_each_pair's_order": {"agree": 1, "disagree": 0}, "mean_difference": -3.4, "mean_absolute_difference_as_percent_of_the_mean_size": 11.9, "mean_absolute_difference_in_changes_between_members_as_percent_of_their_mean_size": 41.4}, "LDA against r²SCAN+rVV10": {"on_each_member's_sign": {"agree": 2, "disagree": 0}, "on_each_pair's_order": {"agree": 1, "disagree": 0}, "mean_difference": -0.95, "mean_absolute_difference_as_percent_of_the_mean_size": 5.8, "mean_absolute_difference_in_changes_between_members_as_percent_of_their_mean_size": 56.9}}}, {"quantity": "the permittivity between fields of ±1 MV/cm along the most polarisable axis", "methods_and_checks": ["DFT in VASP at 0 K, in small ordered cells, from structures that the learned potential PET-MAD proposed. Each functional has its own relaxations. For such cells it has no check against measurements. A doped cell is one arrangement in one shape of cell, either of which can decide the sign of a change."], "members": [{"member": "Ba", "note": "As the cell repeats, its added Ga atoms form endless rows of sites under 4 Å apart. Its own record lists a doubt.", "r²SCAN+rVV10": 42.2, "PBEsol": 51.1, "LDA": 45.3}, {"member": "Sr", "note": "As the cell repeats, its added Ga atoms form endless rows of sites under 4 Å apart. Its own record lists a doubt.", "r²SCAN+rVV10": 33.6, "PBEsol": 37.2, "LDA": 33.1}], "agreement": {"margin": 1.3, "all methods": {"on_each_member's_sign": {"agree": 2, "disagree": 0}, "on_each_pair's_order": {"agree": 1, "disagree": 0}}, "PBEsol against r²SCAN+rVV10": {"on_each_member's_sign": {"agree": 2, "disagree": 0}, "on_each_pair's_order": {"agree": 1, "disagree": 0}, "mean_difference": 6.25, "mean_absolute_difference_as_percent_of_the_mean_size": 16.5, "mean_absolute_difference_in_changes_between_members_as_percent_of_their_mean_size": 61.6}, "LDA against r²SCAN+rVV10": {"on_each_member's_sign": {"agree": 2, "disagree": 0}, "on_each_pair's_order": {"agree": 1, "disagree": 0}, "mean_difference": 1.3, "mean_absolute_difference_as_percent_of_the_mean_size": 4.7, "mean_absolute_difference_in_changes_between_members_as_percent_of_their_mean_size": 41.9}}}, {"quantity": "the gap, in eV", "methods_and_checks": ["DFT in VASP at 0 K, in small ordered cells, from structures that the learned potential PET-MAD proposed. Each functional has its own relaxations, but for the hybrids and any G₀W₀, which are on the r²SCAN+rVV10 structures. Of the checks against measurements that bear on such cells, HSE06 passed 1 and missed none, as the members' records say. A doped cell is one arrangement in one shape of cell, either of which can decide the sign of a change."], "members": [{"member": "Ba", "note": "As the cell repeats, its added Ga atoms form endless rows of sites under 4 Å apart. Its own record lists a doubt.", "r²SCAN+rVV10": 3.2, "PBEsol": 2.84, "LDA": 2.92, "HSE06": 4.35, "dielectric-dependent hybrid": 4.7}, {"member": "Sr", "note": "As the cell repeats, its added Ga atoms form endless rows of sites under 4 Å apart. Its own record lists a doubt.", "r²SCAN+rVV10": 3.56, "PBEsol": 3.12, "LDA": 3.24, "HSE06": 4.69, "dielectric-dependent hybrid": 5.15}], "agreement": {"margin": 0.02, "all methods": {"on_each_member's_sign": {"agree": 2, "disagree": 0}, "on_each_pair's_order": {"agree": 1, "disagree": 0}}, "PBEsol against r²SCAN+rVV10": {"on_each_member's_sign": {"agree": 2, "disagree": 0}, "on_each_pair's_order": {"agree": 1, "disagree": 0}, "mean_difference": -0.4, "mean_absolute_difference_as_percent_of_the_mean_size": 11.8, "mean_absolute_difference_in_changes_between_members_as_percent_of_their_mean_size": 22.2}, "LDA against r²SCAN+rVV10": {"on_each_member's_sign": {"agree": 2, "disagree": 0}, "on_each_pair's_order": {"agree": 1, "disagree": 0}, "mean_difference": -0.3, "mean_absolute_difference_as_percent_of_the_mean_size": 8.9, "mean_absolute_difference_in_changes_between_members_as_percent_of_their_mean_size": 11.1}, "HSE06 against r²SCAN+rVV10": {"on_each_member's_sign": {"agree": 2, "disagree": 0}, "on_each_pair's_order": {"agree": 1, "disagree": 0}, "mean_difference": 1.14, "mean_absolute_difference_as_percent_of_the_mean_size": 33.7, "mean_absolute_difference_in_changes_between_members_as_percent_of_their_mean_size": 5.6}, "dielectric-dependent hybrid against r²SCAN+rVV10": {"on_each_member's_sign": {"agree": 2, "disagree": 0}, "on_each_pair's_order": {"agree": 1, "disagree": 0}, "mean_difference": 1.55, "mean_absolute_difference_as_percent_of_the_mean_size": 45.7, "mean_absolute_difference_in_changes_between_members_as_percent_of_their_mean_size": 25.0}}}]}